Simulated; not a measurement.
{"formula": "ZrMoO4", "space_group": "I4_1/amd", "property": "shifts of the vibrations at Γ with pressure", "method": {"name": "harmonic modes at Γ, from force constants by displacements in r²SCAN+U, in cells with 2% less and more volume, with the shape and atoms relaxed, in the same magnetic order", "program": "The DFT code, with our own scripts for the modes and their slopes", "known_error": "We haven't tested a magnet's slopes against measurement, but in 14 insulators without moments, half of 62 measured slopes, all under 10 cm⁻¹ per GPa, were met within 0.4."}, "notes": ["A Grüneisen parameter is −d ln ν/d ln V, and a slope is that times the frequency over the bulk modulus, both at zero pressure and 0 K.", "A line whose frequency is imaginary or zero is given no shift.", "In our tests, two codes' Grüneisen parameters differed by up to 0.15 for lines above 170 cm⁻¹, and mostly by up to 0.4 for those from 90 to 150, and none under 90 was compared. For a line near 90 cm⁻¹ that pressure softens fast, they were −5.9 and −4.4.", "Polar modes are taken at their transverse frequencies.", "A negative frequency is an imaginary one.", "The remaining notes are on the crystal's structure and ground state.", "The gap in r²SCAN+U may be too narrow, but a U on Mo or W can also open a gap in a crystal that is really a metal.", "r²SCAN+U can choose the wrong magnetic order, or give one to a crystal that really has none."], "caution": "Some of these results are doubtful; see the notes after them.", "values": {"highest_mode_slope_cm-1_per_GPa": null, "highest_mode_gruneisen_parameter": null, "least_gruneisen_parameter_of_modes_from_50_cm-1": null, "modes": [{"frequency_cm-1": -64, "symmetry": "A2g", "allowed_in": "neither Raman nor infrared", "gruneisen_parameter": null, "slope_cm-1_per_GPa": null, "kinetic_energy_and_motion": "O 100%; stretches Mo–O"}, {"frequency_cm-1": 161, "symmetry": "A2u", "allowed_in": "infrared", "gruneisen_parameter": null, "slope_cm-1_per_GPa": null, "kinetic_energy_and_motion": "Zr 58%, Mo 41%"}, {"frequency_cm-1": 161, "symmetry": "Eg", "allowed_in": "Raman", "gruneisen_parameter": null, "slope_cm-1_per_GPa": null, "kinetic_energy_and_motion": "Zr 65%, Mo 35%"}, {"frequency_cm-1": 166, "symmetry": "B1g", "allowed_in": "Raman", "gruneisen_parameter": null, "slope_cm-1_per_GPa": null, "kinetic_energy_and_motion": "Zr 57%, Mo 43%"}, {"frequency_cm-1": 174, "symmetry": "B1u", "allowed_in": "neither Raman nor infrared", "gruneisen_parameter": null, "slope_cm-1_per_GPa": null, "kinetic_energy_and_motion": "O 100%; stretches Zr–O and Mo–O"}, {"frequency_cm-1": 187, "symmetry": "A2g", "allowed_in": "neither Raman nor infrared", "gruneisen_parameter": null, "slope_cm-1_per_GPa": null, "kinetic_energy_and_motion": "O 100%; stretches Zr–O"}, {"frequency_cm-1": 257, "symmetry": "Eu", "allowed_in": "infrared", "gruneisen_parameter": null, "slope_cm-1_per_GPa": null, "kinetic_energy_and_motion": "Zr 63%, Mo 26%"}, {"frequency_cm-1": 276, "symmetry": "Eg", "allowed_in": "Raman", "gruneisen_parameter": null, "slope_cm-1_per_GPa": null, "kinetic_energy_and_motion": "Mo 65%, Zr 35%"}, {"frequency_cm-1": 318, "symmetry": "B2g", "allowed_in": "Raman", "gruneisen_parameter": null, "slope_cm-1_per_GPa": null, "kinetic_energy_and_motion": "O 100%"}, {"frequency_cm-1": 328, "symmetry": "A2u", "allowed_in": "infrared", "gruneisen_parameter": null, "slope_cm-1_per_GPa": null, "kinetic_energy_and_motion": "O 73%, Mo 21%; stretches Mo–O"}, {"frequency_cm-1": 338, "symmetry": "Eu", "allowed_in": "infrared", "gruneisen_parameter": null, "slope_cm-1_per_GPa": null, "kinetic_energy_and_motion": "O 64%, Mo 36%; stretches Mo–O"}, {"frequency_cm-1": 343, "symmetry": "A1u", "allowed_in": "neither Raman nor infrared", "gruneisen_parameter": null, "slope_cm-1_per_GPa": null, "kinetic_energy_and_motion": "O 100%; stretches Zr–O and Mo–O"}, {"frequency_cm-1": 352, "symmetry": "Eu", "allowed_in": "infrared", "gruneisen_parameter": null, "slope_cm-1_per_GPa": null, "kinetic_energy_and_motion": "O 100%; stretches Zr–O and Mo–O"}, {"frequency_cm-1": 356, "symmetry": "B1g", "allowed_in": "Raman", "gruneisen_parameter": null, "slope_cm-1_per_GPa": null, "kinetic_energy_and_motion": "Mo 57%, Zr 43%"}, {"frequency_cm-1": 463, "symmetry": "Eg", "allowed_in": "Raman", "gruneisen_parameter": null, "slope_cm-1_per_GPa": null, "kinetic_energy_and_motion": "O 100%; stretches Mo–O"}, {"frequency_cm-1": 473, "symmetry": "Eu", "allowed_in": "infrared", "gruneisen_parameter": null, "slope_cm-1_per_GPa": null, "kinetic_energy_and_motion": "O 100%; stretches Mo–O and Zr–O"}, {"frequency_cm-1": 565, "symmetry": "Eg", "allowed_in": "Raman", "gruneisen_parameter": null, "slope_cm-1_per_GPa": null, "kinetic_energy_and_motion": "O 100%; stretches Zr–O"}, {"frequency_cm-1": 576, "symmetry": "B2g", "allowed_in": "Raman", "gruneisen_parameter": null, "slope_cm-1_per_GPa": null, "kinetic_energy_and_motion": "O 100%; stretches Mo–O and Zr–O"}, {"frequency_cm-1": 587, "symmetry": "Eg", "allowed_in": "Raman", "gruneisen_parameter": null, "slope_cm-1_per_GPa": null, "kinetic_energy_and_motion": "O 100%; stretches Mo–O and Zr–O"}, {"frequency_cm-1": 591, "symmetry": "A2u", "allowed_in": "infrared", "gruneisen_parameter": null, "slope_cm-1_per_GPa": null, "kinetic_energy_and_motion": "O 100%; stretches Zr–O and Mo–O"}, {"frequency_cm-1": 604, "symmetry": "B1g", "allowed_in": "Raman", "gruneisen_parameter": null, "slope_cm-1_per_GPa": null, "kinetic_energy_and_motion": "O 100%; stretches Zr–O and Mo–O"}, {"frequency_cm-1": 658, "symmetry": "B2u", "allowed_in": "neither Raman nor infrared", "gruneisen_parameter": null, "slope_cm-1_per_GPa": null, "kinetic_energy_and_motion": "O 100%; stretches Mo–O"}, {"frequency_cm-1": 677, "symmetry": "A1g", "allowed_in": "Raman", "gruneisen_parameter": null, "slope_cm-1_per_GPa": null, "kinetic_energy_and_motion": "O 100%; stretches Zr–O and Mo–O"}, {"frequency_cm-1": 687, "symmetry": "B2u", "allowed_in": "neither Raman nor infrared", "gruneisen_parameter": null, "slope_cm-1_per_GPa": null, "kinetic_energy_and_motion": "O 100%; stretches Zr–O"}], "bulk_modulus_GPa": 270, "percent_change_of_axes_for_1_percent_of_volume": {"a": 0.33, "c": 0.33}}, "structure": {"origin_choice": 2, "cell": {"a": 5.018, "c": 10.034}, "sites": [["Zr", "4a", 0, 0.75, 0.125], ["Mo", "4b", 0, 0.25, 0.375], ["O", "16f", 0.2562, 0, 0]], "relaxed_in": "r²SCAN+U (U = 2.7 eV on Mo)", "starting_structure": "a calculated one from the Alexandria database"}, "ground_state": {"method": "r²SCAN+U", "program": "dft", "energy_above_hull_meV_per_atom": 46, "magnetic_order": "ferromagnetic"}, "notes_on_the_results": {"notes": ["An imaginary frequency means that in r²SCAN+U the crystal would distort along that vibration. Moving the atoms along the vibration at 64i cm⁻¹ would lower the space group to I4_1/a.", "No shift counts as a value, since the structure is unstable as calculated.", "Its harmonic spectrum, by frozen waves, has a mode of 63i cm⁻¹ at Γ, so the crystal may distort at 0 K, and all of this is for the undistorted structure.", "The remaining notes are on the crystal's structure and ground state.", "The gap depends on the magnetic order: on the k-points of the final runs in r²SCAN+U, an order with opposed spins at +1.4 meV per Mo has a gap about 0.4 eV wider than the given order's.", "A U works against bonds between atoms of Mo or W, and favours moments in their place. In this crystal, atoms of Mo or W have moments, and their polyhedra share edges or faces. Not all such neighbours really bond. But if these do, their moments, their couplings and the gap may be false, and a form with shorter bonds may be more stable. An oxide may also seem much more stable than it is: of 36 with such moments, the U lowered the energy above the hull in 28, and by over 100 meV per atom in 11."]}, "run_times": {"this_property": ["r²SCAN+U relaxation in a fixed cell, 5 runs (12 atoms, 288 k-points, spin-polarised): from 7 s (2 steps) to 13 s (3 steps) on 16 vCPUs (AMD EPYC), summing to 44 s.", "r²SCAN+U finite-difference Γ-point phonons with their ground state, 3 runs (12 atoms, 75 k-points, spin-polarised): 25 to 46 s each on 16 vCPUs (AMD EPYC), summing to 1.7 min.", "Together these used 39 vCPU-minutes."]}}